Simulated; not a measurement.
{"formula": "LaYCuSi3", "space_group": "Fmmm", "property": "plasma frequency and Fermi velocity", "method": {"name": "r²SCAN", "program": "The DFT code and BoltzTraP2 26.3.1", "known_error": "In our tests on 28 metals, its plasma frequencies missed the measured ones by 13% in the median and were mostly too high, most of all in the magnets Fe and FeSn, at 1.7 and 2.6 times the measured."}, "notes": ["BoltzTraP2 interpolated the bands from 407 irreducible k-points. The sums over the Fermi surface are at 300 K, without spin–orbit coupling. The plasma frequency is Drude's, unscreened. All electrons are taken to have one mean free path λ, which isn't calculated. Correlations that make electrons heavier are left out."], "values": {"plasma_frequency_eV": 2.68, "rms_fermi_velocity_1e5_m_per_s": 4.29, "resistivity_times_mean_free_path_1e-16_ohm_m2": 32.0, "lowest_plasma_frequency_eV": 2.51, "highest_plasma_frequency_eV": 2.77, "resistivity_times_mean_free_path_along_best_axis_1e-16_ohm_m2": 30.5, "resistivity_times_mean_free_path_along_worst_axis_1e-16_ohm_m2": 35.0}, "structure": {"cell": {"a": 8.07, "b": 8.578, "c": 13.932}, "sites": [["La", "8h", 0, 0.2442, 0], ["Y", "8f", 0.25, 0.25, 0.25], ["Cu", "8i", 0, 0, 0.3324], ["Si", "8i", 0, 0, 0.1711], ["Si", "16n", 0.2451, 0, 0.4136]], "relaxed_in": "r²SCAN", "starting_structure": "a calculated one from the Open Quantum Materials Database"}, "ground_state": {"method": "r²SCAN", "program": "dft", "energy_above_hull_meV_per_atom": 8, "magnetic_order": "none"}, "notes_on_the_results": {"notes": ["The plasma frequency is 2.77 eV along c, 2.74 along a and 2.51 along b, with a root mean square of 2.68. On their own k-mesh, these sums have 0.30 states per eV and atom at the Fermi level.", "The resistivity times λ is 30.5 × 10⁻¹⁶ Ω m² along a, 30.7 along c and 35.0 along b, with a harmonic mean of 32.0."]}, "run_times": {"this_property": ["r²SCAN single point with band energies, 5 runs (12 atoms, 180 k-points): from 11 s (bands at 71 k-points) to 26 s (bands at 407 k-points) on 16 vCPUs (AMD EPYC), summing to 1.7 min.", "BoltzTraP2, band interpolation and Boltzmann transport, 3 runs (12 atoms, 5 bands): from 3 s (71 irreducible k-points) to 5 s (407 irreducible k-points) on 4 vCPUs (AMD EPYC), summing to 11 s.", "Together these used 28 vCPU-minutes."]}}